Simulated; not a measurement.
{"step": "Mo((CH3)3CN)2(N(CH3)2)2* → Mo((CH3)3CN)2(CH3NCH2)(N(CH3)2)* + H*", "covered_by": "Si*, 20 in the cell, or 11.4 a nm²", "face": "Mo(110)", "about": "Part of a network of reactions for the thermal atomic layer deposition of Mo on itself. The slab was cut from the crystal at rev-vdW-DF2's lattice (a = 3.149 Å), and is 6.7 Å thick, with its lowest 50% of atoms held. In rev-vdW-DF2's tests of this slab with Cl, CO and an adatom, a finer k-mesh than the energies' moved an energy of adsorption by up to 0.03 eV (1.5%), a wider cell (where the site was the same) by 0.02 eV (0.8%), and more held layers by 0.02 eV (0.9%), where the percentages are of those energies' mean size. ", "method": "Plane-wave PAW DFT in our DFT code. rev-vdW-DF2 made the structures and vibrations, from starts that learned potentials proposed, and r²SCAN+rVV10, optB88-vdW and RPBE are single points on those structures. optB88-vdW is close kin to rev-vdW-DF2, so their agreement shows little. RPBE has no dispersion, so it binds large fragments too weakly, to the slab and to each other. A star marks what is adsorbed. Energies are electronic, with no zero-point energy unless they say so. PET-MAD ran with D3 dispersion. The slab is Mo100, with its lowest 50 atoms held, in a cell of 1.75 nm² by 27.5 Å, with a dipole correction. Its k-mesh is 2×2 shifted for structures and 3×3 for energies, which are extrapolated from a Gaussian smearing of 0.2 eV. Each energy had a search for lower electronic states. rev-vdW-DF2's also tested for a magnet, and the other methods have spin only where it found one. In a bond or a structure the slab's atoms are marked (s) and the layer's (l), and z is from the slab's highest atom under the layer alone. Atoms count as bonded within 1.22 times the sum of their covalent radii plus 0.1 Å, and hollows of different stacking aren't told apart. Wavenumbers are with the slab held still, so by the reduced mass the stretch of a bond to one of its atoms is too low, by up to about half where that atom is much the lighter. The layer is held still too, so the stretch of a heavy atom's bond to one of its light atoms can be several times too low. The layer serves as the surface. Its atoms stay near their places in the lowest arrangement found in which all touch the slab, and none of the slab's moves by over about 1.8 Å. Each energy is taken against that layer alone. Whatever the equation names is added to the whole layer. Whether such a layer would form, or last at a process's temperature, isn't tested here. Each reactant and product is at its lowest found, in a cell of its own with the whole layer.", "the_layer_alone_in_rev-vdW-DF2": {"copies_by_their_bonds": {"Si to 3 Mo": 12, "Si to 4 Mo": 8}, "contacts_of_bonding_length_between_copies": {"Si–Si": 28}}, "search": "The learned potential PET-MAD began 18 scans and 40 guesses with the bonds half made, and refined the lowest. DFT tried 1 of its lowest paths, and a lower one may exist. Moves between sites are taken to be faster than the step.", "known_errors": ["Against 15 barriers of small molecules on Ru, Rh, Ir and NiAl, derived from measurements (three are those of functionals that match molecular beams, one of them RPBE), the mean absolute error was 0.41 eV (46% of the mean size) in rev-vdW-DF2, 0.50 (55%) in r²SCAN+rVV10, 0.35 (39%) in optB88-vdW and 0.16 (18%) in RPBE. On average rev-vdW-DF2 put the 7 from the gas 0.56 eV (77%) too low, the 5 splittings on the surface 0.29 eV (31%) too low and the 3 recombinations 0.28 eV (22%) too high. In rev-vdW-DF2, 29 differences between them of over 0.2 eV (0.87 on average) were 58% off, and 86% had the right sign. So rev-vdW-DF2 missed our pass mark (0.2 eV and 25%, with differences under 50% off and 85% right in sign). RPBE met it. Trends between faces are barely tested. No measured case had a halogen, a precursor or a large ligand, or was on Mo or a silicide.", "In all 26 whole reactions that were checked against tabulated enthalpies (of metal halides, carbonyls and RuO₄), all four methods put the way from the gaseous precursor to the film too far uphill, by a mean 1.6 to 1.9 eV a molecule (47% to 57% of the mean size). Their spread doesn't show this error, and how it's shared among the steps is unknown.", "That check is of clean faces. Among spectators only two values were checked, water's binding among O on Ru and CO's barrier to burning among O on Rh (with 0.44 of a layer, against the measured 0.5), and the mean absolute error was 0.18 eV (20% of the mean size) in rev-vdW-DF2, 0.33 (37%) in r²SCAN+rVV10, 0.18 (21%) in optB88-vdW and 0.27 (30%) in RPBE. These are too few for a pass.", "A lower arrangement may exist. A fragment that is no step's reactant has seldom had such a start.", "Of 161 random states and tops on covered faces, a search twice as long from another seed found one lower by over 0.1 eV for 29 (18%), by 1.12 eV at most, and only a higher one for 25. It found one for 1 of the 2 that had none.", "In 14 random cases with no spin in the narrower cells, VASP's r²SCAN+rVV10 gave the saddles' heights over their two ends within 0.008 eV of this program's on average (1.0% of their mean size), and 0.04 eV at worst."], "outcome": "The top is a saddle that was converged on DFT's forces, with a negative curvature along its mode. DFT relaxations from its two sides gave the structures before and after it. Those could stop at 0.05 eV/Å, so either may be a shelf and no true minimum.", "top_above_the_reactants_eV": {"covered": {"rev-vdW-DF2": 1.11, "r²SCAN+rVV10": 1.26, "optB88-vdW": 1.11, "RPBE": 1.1, "range": "0.16 eV, 14% of their mean size (0.15 eV without RPBE)"}, "clean": {"rev-vdW-DF2": 0.42, "r²SCAN+rVV10": 0.45, "optB88-vdW": 0.49, "RPBE": 0.48}}, "top_above_the_free_molecule_eV": {"covered": {"rev-vdW-DF2": -1.47, "r²SCAN+rVV10": -2.01, "optB88-vdW": -1.52, "RPBE": 2.11, "range": "4.12 eV, 232% of their mean size (0.54 eV without RPBE)", "signs": "differ, but only by RPBE's"}, "clean": {"rev-vdW-DF2": -4.26, "r²SCAN+rVV10": -4.83, "optB88-vdW": -4.19, "RPBE": 0.05}}, "rise_of_the_top_from_the_clean_face_eV": {"rev-vdW-DF2": 2.79, "r²SCAN+rVV10": 2.82, "optB88-vdW": 2.67, "RPBE": 2.06, "range": "0.76 eV, 29% of their mean size (0.15 eV without RPBE)", "signs": "agree"}, "rates": {"about": "By transition-state theory, at kT/h over the highest in free energy of the top and the two sides, with no tunnelling, diffusion or count of equivalent paths. Where two fragments meet, a constant is per site, and is to be multiplied by both coverages. The adsorbate's atoms vibrate harmonically on a rigid slab, with imaginary modes and those under 50 cm⁻¹ raised to that, which understates the entropy of what is loosely bound. They leave out the layer's own vibrations and the entropy of its arrangements. The products apart have no energy here, so no rise to them is counted.", "°C": [200, 300, 400], "forward": {"rev-vdW-DF2_zero_point_change_to_the_top_eV": -0.17, "rev-vdW-DF2_prefactor_over_the_top_at_300_°C_per_s": "1.4e+13", "log10_rate_constant_per_s": {"rev-vdW-DF2": [3.0, 4.9, 6.2], "r²SCAN+rVV10": [1.5, 3.6, 5.1], "optB88-vdW": [3.0, 4.9, 6.2], "RPBE": [3.2, 5.0, 6.3], "range": [1.7, 1.4, 1.2], "range_without_RPBE": [1.5, 1.3, 1.1]}}, "from_the_gas": {"about": "Of an ideal gas that is trapped at every collision, and then either leaves or takes this step, on 15 sites a nm².", "collisions_per_site_and_s_at_10_Pa": [4500.0, 4100.0, 3700.0], "log10_chance_per_collision": {"rev-vdW-DF2": [0.0, 0.0, -0.4], "r²SCAN+rVV10": [0.0, 0.0, 0.0], "optB88-vdW": [0.0, 0.0, -0.2], "RPBE": [-33.7, -29.8, -27.0], "range": [33.7, 29.8, 27.0], "range_without_RPBE": [0.0, 0.0, 0.4]}}}, "in_rev-vdW-DF2": {"apart": {"Mo((CH3)3CN)2(N(CH3)2)2*": "Mo to 4 Si; N to 1 Si (×3)"}, "along_the_path": {"before": {"eV_against_the_top_on_the_structures_mesh": -0.84, "parting_C30–H32_Å": 1.1, "bonded": "Mo to 4 Si; N to 1 Si (×3)"}, "top": {"eV_against_the_top_on_the_structures_mesh": 0.0, "parting_C30–H32_Å": 1.47, "bonded": "Mo to 4 Si; N to 1 Si (×2); H to 1 Si"}, "after": {"eV_against_the_top_on_the_structures_mesh": -0.24, "parting_C30–H32_Å": 2.44, "bonded": "Mo to 4 Si; N to 1 Si (×2); H to 1 Si"}}, "at_the_top": {"bonds_to_the_slab_Å": {"Mo1–Si(l)": [2.59, 2.6, 2.86, 3.06], "N15–Si(l)": [1.75], "N29–Si(l)": [1.73], "H32–Si(l)": [1.63]}, "own_bonds_Å": {"C2–C6": 1.54, "C6–C7": 1.54, "C6–C11": 1.53, "Mo1–N15": 2.05, "C6–N15": 1.51, "C16–C20": 1.54, "C20–C21": 1.53, "C20–C25": 1.54, "Mo1–N29": 2.04, "C20–N29": 1.5, "Mo1–N34": 2.38, "C30–N34": 1.33, "N34–C35": 1.47, "Mo1–N43": 2.01, "C39–N43": 1.46, "N43–C44": 1.46}, "bader_charge_e": -1.76, "bader_charges_e": {"Mo1": 1.47, "C2": 0.01, "C6": 0.33, "C7": 0.01, "C11": 0.01, "N15": -1.51, "C16": 0.01, "C20": 0.34, "C21": 0.02, "C25": 0.01, "N29": -1.52, "C30": 0.48, "N34": -1.1, "C35": 0.3, "C39": 0.32, "N43": -1.04, "C44": 0.33}, "work_function_eV": {"the_layer_alone": 5.12, "with_it": 3.73}, "wavenumbers_cm-1": "645i 59 68 74 86 101 115 120 122 131 138 152 170 181 192 198 204 213 223 232 239 251 253 256 259 269 278 286 291 297 304 307 316 338 354 374 385 388 399 415 416 464 475 493 511 512 534 615 665 679 774 781 887 892 893 895 896 902 920 924 928 929 934 1001 1004 1009 1013 1019 1050 1060 1072 1095 1111 1115 1144 1148 1186 1190 1203 1203 1208 1212 1282 1330 1336 1340 1345 1366 1373 1379 1381 1400 1406 1408 1411 1415 1416 1420 1421 1424 1427 1432 1435 1436 1439 1443 1446 1449 1456 1460 1468 1542 2861 2876 2890 2906 2913 2929 2934 2938 2940 2944 2947 2948 2962 2994 2995 2998 3000 3006 3011 3013 3028 3028 3048 3052 3059 3064 3065 3069 3110", "structure_Å": "Mo1 0.00 0.00 3.90; C2 1.58 -1.25 6.28; H3 0.80 -2.01 6.39; H4 2.21 -1.28 7.18; H5 1.10 -0.26 6.27; C6 2.45 -1.48 5.04; C7 3.62 -0.48 5.09; H8 4.42 -0.78 4.41; H9 4.04 -0.45 6.11; H10 3.29 0.52 4.80; C11 3.03 -2.89 5.11; H12 3.61 -2.99 6.04; H13 3.72 -3.08 4.27; H14 2.27 -3.68 5.11; N15 1.62 -1.25 3.79; C16 2.98 3.24 4.35; H17 3.03 3.60 3.31; H18 3.72 2.42 4.45; H19 3.30 4.06 5.01; C20 1.57 2.78 4.73; C21 1.58 2.32 6.19; H22 0.60 1.96 6.50; H23 1.85 3.18 6.82; H24 2.33 1.53 6.37; C25 0.63 4.00 4.64; H26 1.09 4.88 5.10; H27 0.43 4.24 3.58; H28 -0.33 3.81 5.13; N29 1.08 1.73 3.77; C30 -0.64 -3.16 4.77; H31 0.42 -3.28 4.58; H32 -1.09 -3.99 3.64; H33 -1.10 -3.87 5.48; N34 -1.16 -1.94 4.65; C35 -2.57 -1.91 5.04; H36 -3.02 -0.93 4.84; H37 -3.15 -2.68 4.48; H38 -2.68 -2.14 6.12; C39 -2.10 1.99 5.02; H40 -1.84 2.53 4.10; H41 -2.00 2.69 5.88; H42 -3.17 1.71 4.95; N43 -1.28 0.81 5.23; C44 -1.48 0.34 6.59; H45 -1.08 1.08 7.32; H46 -2.56 0.23 6.81; H47 -0.99 -0.62 6.78; Si(l) 1.97 -1.48 2.09; Si(l) -1.19 -1.39 2.06; Si(l) 1.22 1.80 2.05; Si(l) -1.23 1.09 1.90; Si(l) -0.79 -4.39 2.09"}}, "notes": ["In RPBE the reactant lies above the free molecule at this structure, so barriers and rates from that state mean little there."], "doubts": ["Some of these results are doubtful; see the notes after them."], "notes_on_the_results": {"doubts": ["Mo((CH3)3CN)2(N(CH3)2)2* moves an atom of the slab or the layer by 0.78 Å, so it doesn't simply lie on the face as that was cut."]}, "run_times": ["a search for a fragment's layers with the learned potential PET-MAD (137 atoms): 3,176 s on 16 vCPUs (AMD EPYC).", "anneals by molecular dynamics, and relaxations with a learned potential, and not DFT (120 atoms): 84 s on one shared H100.", "relaxations with a learned potential, and not DFT (120 atoms): 1 s on one shared H100.", "rev-vdW-DF2 relaxation of a slab in our DFT code, 5 runs (120 atoms): 150 to 193 s each on 16 vCPUs (AMD EPYC, Intel Xeon).", "rev-vdW-DF2 single point on a slab in our DFT code, with a search for lower electronic states, 2 runs (120 atoms): 117 to 469 s each on 16 vCPUs (AMD EPYC).", "a search for a fragment's poses with the learned potential PET-MAD (167 atoms): 4,275 s on 16 vCPUs (Intel Xeon).", "a search for a step's saddles with the learned potential PET-MAD (167 atoms): 2,296 s on 16 vCPUs (AMD EPYC).", "rev-vdW-DF2 search for a saddle and its ends in our DFT code, with the learned potential PET-MAD choosing the steps (167 atoms): 1,726 s on 16 vCPUs (AMD EPYC).", "a run of our DFT code that needed more memory, 2 runs (120 to 167 atoms): 337 to 392 s each on 16 vCPUs (AMD EPYC, Intel Xeon).", "rev-vdW-DF2 single point on a slab in our DFT code, with a search for lower electronic states, 2 runs (120 to 167 atoms): 299 to 406 s each on 32 vCPUs (AMD EPYC, Intel Xeon).", "r²SCAN+rVV10 single point on a slab in our DFT code, with a search for lower electronic states, 2 runs (120 to 167 atoms): 321 to 487 s each on 16 vCPUs (AMD EPYC).", "optB88-vdW single point on a slab in our DFT code, with a search for lower electronic states, 2 runs (120 to 167 atoms): 171 to 354 s each on 16 vCPUs (AMD EPYC, Intel Xeon).", "RPBE single point on a slab in our DFT code, with a search for lower electronic states, 2 runs (120 to 167 atoms): 98 to 181 s each on 16 vCPUs (AMD EPYC, Intel Xeon).", "rev-vdW-DF2 force constants of an adsorbate by finite differences in our DFT code, 8 runs (167 atoms): 1,305 to 6,402 s each on 16 vCPUs (AMD EPYC, Intel Xeon)."]}